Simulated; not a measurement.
{"formula": "Ca2InSn", "space_group": "P4/mmm", "property": "electric field gradients and quadrupole couplings", "method": {"name": "r²SCAN", "program": "dft", "known_error": "In our tests on 74 crystals, 83 quadrupole couplings of various elements lay typically 10% from the measured ones, and within 25% four times in five, though small ones can be far off."}, "notes": ["The gradients are for atoms at rest. Vzz is the tensor's principal value of largest size. A coupling is the size of eQVzz/h, for the isotope's tabulated quadrupole moment Q (Stone, IAEA, INDC(NDS)-0833, 2021).", "Spin–orbit coupling is left out, which can move the gradients at and beside In and Sn. In our tests it moved some heavy elements' by next to nothing, and Bi's in Bi₂Se₃ by over half."], "caution": "Some of these results are doubtful; see the notes after them.", "values": {"sites": {"Ca": {"Vzz_1e21_V_per_m2": -0.84, "asymmetry": 0.03, "isotope": "43Ca", "quadrupole_coupling_size_MHz": 0.829, "highest_NQR_line_MHz": 0.178}, "In": {"Vzz_1e21_V_per_m2": -16.3, "asymmetry": 0.0, "Vzz_axis": "along c", "isotope": "115In", "quadrupole_coupling_size_MHz": 305, "highest_NQR_line_MHz": 50.8}, "Sn": {"Vzz_1e21_V_per_m2": -20.6, "asymmetry": 0.0}}}, "structure": {"cell": {"a": 4.925, "c": 4.571}, "sites": [["Ca", "2e", 0, 0.5, 0.5], ["In", "1a", 0, 0, 0], ["Sn", "1c", 0.5, 0.5, 0]], "relaxed_in": "r²SCAN", "starting_structure": "a calculated one from the Alexandria database"}, "ground_state": {"method": "r²SCAN", "program": "dft", "energy_above_hull_meV_per_atom": 60, "magnetic_order": "none"}, "notes_on_the_results": {"notes": ["By Löwdin's projections, In's p orbital along the axis of Vzz holds 0.99 electrons, and the two across it 0.66 each on average. These counts move charge from anions to cations, so they compare only between sites with like neighbours, and to about 0.03 electron. In our tests such counts followed large changes of a gradient, but not always those of about 10%.", "At Ca and Sn, a coarser mesh of k-points may change the gradient by up to a quarter, or by 0.04 × 10²¹ V/m² where it is small.", "The remaining notes are on the crystal's structure and ground state.", "Another structure of this formula, one from Alexandria in space group P2_1/m, lies 43 meV per atom below the crystal."]}, "run_times": {"this_property": ["r²SCAN single point with electric field gradients (4 atoms, 8,704 k-points): 20 s on 16 vCPUs (Intel Xeon).", "r²SCAN single point with electric field gradients (4 atoms, 3,528 k-points): 40 s on 4 vCPUs (Intel Xeon).", "r²SCAN single point (4 atoms, 1,936 k-points): 27 s on 4 vCPUs (Intel Xeon).", "Together these used 9.8 vCPU-minutes."]}}